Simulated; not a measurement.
{"formula": "PbTm2S4", "space_group": "Pnma", "property": "effective masses", "method": {"name": "r²SCAN without spin–orbit coupling or phonons, as the bare bands' conductivity masses, averaged over each edge's carriers at 300 K", "program": "Our DFT code and BoltzTraP2 26.3.1", "known_error": "Without spin–orbit coupling, masses in compounds of Tl, Pb, Bi, Po or At can be far off, and in our tests on two lead chalcogenides were about four times the measured ones or more."}, "notes": ["A carrier's mass is the harmonic mean over directions.", "The distance to the next band is the least at one k-point, among the states within 0.1 eV of the edge.", "Spin–orbit coupling on its heavy atoms can change the masses markedly.", "Real 4f levels, which are left out, can lie within the gap, and then take the place of a band edge.", "Coordinates of k are in the reciprocal axes of the conventional cell.", "The remaining notes are on the crystal's structure and ground state.", "Tm is calculated as trivalent, with its 4f electrons held in the core, so their moment and levels are left out. Its PAW file is pslibrary's, regenerated with an added f projector that was set by agreement with VASP.", "Tm's empty 4f level may really lie below the conduction band, and narrow the gap.", "The gap in r²SCAN is usually too narrow, unless a real 4f level lies inside it.", "With spin–orbit coupling a gap in r²SCAN is usually too narrow, so it needn't be nearer the real one than the gap without.", "The ground state's values with spin–orbit coupling are our DFT code's without it, plus the changes that VASP finds in r²SCAN, since our DFT code can't add it with our PAW files that hold 4f electrons in the core."], "caution": "The crystal's structure or ground state is in some doubt; see the notes after the results.", "values": {"electron_mass_mₑ": 1.7, "electron_masses_by_direction_mₑ": {"along b": 1.3, "along c": 1.9, "along a": 2.1}, "electron_density_of_states_mass_mₑ": 4.2, "effective_density_of_conduction_states_at_300_K_per_cm3": 2.1e+20, "conduction_bottom_at": "near k = (0.06, 0.42, 0.44)", "distance_to_the_next_conduction_band_eV": 0.0, "hole_mass_mₑ": 1.5, "hole_masses_by_direction_mₑ": {"along b": 1.2, "along c": 1.4, "along a": 2.5}, "hole_density_of_states_mass_mₑ": 2.9, "effective_density_of_valence_states_at_300_K_per_cm3": 1.2e+20, "valence_top_at": "Γ", "distance_to_the_next_valence_band_eV": 0.0}, "structure": {"cell": {"a": 11.952, "b": 3.919, "c": 14.238}, "sites": [["Pb", "4c", 0.2268, 0.25, 0.1634], ["Tm", "4c", 0.0599, 0.25, 0.3903], ["Tm", "4c", 0.0838, 0.25, 0.8997], ["S", "4c", 0.0882, 0.25, 0.576], ["S", "4c", 0.2948, 0.25, 0.832], ["S", "4c", 0.3742, 0.25, 0.5274], ["S", "4c", 0.4806, 0.25, 0.2871]], "relaxed_in": "r²SCAN", "starting_structure": "a calculated one from the Materials Project"}, "ground_state": {"method": "r²SCAN", "program": "our DFT code", "energy_above_hull_meV_per_atom": 0, "magnetic_order_without_4f_moments": "none"}, "notes_on_the_results": {"notes": ["The remaining notes are on the crystal's structure and ground state.", "The ground state's band edges weren't searched for again with spin–orbit coupling, so its gap with that may be too wide."]}, "run_times": {"this_property": ["Our DFT code, r²SCAN single point with band energies, 6 runs (28 atoms, 20 k-points): from 14 s (bands at 28 k-points) to 64 s (bands at 320 k-points) on 16 vCPUs (AMD EPYC), summing to 4.7 min.", "Our DFT code, r²SCAN single point with band energies (28 atoms, 20 k-points, bands at 1 k-point): 22 s on 4 vCPUs (AMD EPYC).", "BoltzTraP2, band interpolation and Boltzmann transport (28 atoms, 16 bands, 653 irreducible k-points): 29 s on 4 vCPUs (Intel Xeon).", "Together these used 78 vCPU-minutes."]}}